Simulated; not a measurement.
{"formula": "La2MgAl3", "space_group": "R-3m", "property": "plasma frequency and Fermi velocity", "method": {"name": "r²SCAN", "program": "The DFT code and BoltzTraP2 26.3.1", "known_error": "In our tests on 28 metals, its plasma frequencies missed the measured ones by 13% in the median and were mostly too high, most of all in the magnets Fe and FeSn, at 1.7 and 2.6 times the measured."}, "notes": ["BoltzTraP2 interpolated the bands from 417 irreducible k-points. The sums over the Fermi surface are at 300 K, without spin–orbit coupling. The plasma frequency is Drude's, unscreened. All electrons are taken to have one mean free path λ, which isn't calculated. Correlations that make electrons heavier are left out."], "values": {"plasma_frequency_eV": 3.84, "rms_fermi_velocity_1e5_m_per_s": 5.11, "resistivity_times_mean_free_path_1e-16_ohm_m2": 18.8, "lowest_plasma_frequency_eV": 3.2, "highest_plasma_frequency_eV": 4.12, "resistivity_times_mean_free_path_along_best_axis_1e-16_ohm_m2": 17.4, "resistivity_times_mean_free_path_along_worst_axis_1e-16_ohm_m2": 22.2}, "structure": {"cell": {"a": 5.882, "c": 14.128}, "sites": [["La", "6c", 0, 0, 0.381], ["Mg", "3a", 0, 0, 0], ["Al", "9d", 0.5, 0, 0.5]], "relaxed_in": "r²SCAN", "starting_structure": "a calculated one from the Materials Project"}, "ground_state": {"method": "r²SCAN", "program": "dft", "energy_above_hull_meV_per_atom": 0, "magnetic_order": "none"}, "notes_on_the_results": {"notes": ["The plasma frequency is 4.12 eV in the ab plane and 3.20 along c, with a root mean square of 3.84. On their own k-mesh, these sums have 0.51 states per eV and atom at the Fermi level.", "The resistivity times λ is 17.4 × 10⁻¹⁶ Ω m² in the ab plane and 22.2 along c, with a harmonic mean of 18.8."]}, "run_times": {"this_property": ["r²SCAN single point with band energies, 2 runs (6 atoms, 7×7×7 k-mesh): 8 s (bands at 65 k-points) and 16 s (bands at 189 k-points) on 4 vCPUs (AMD EPYC).", "r²SCAN single point with band energies, 3 runs (6 atoms, 7×7×7 k-mesh): from 8 s (bands at 320 k-points) to 11 s (bands at 417 k-points) on 16 vCPUs (AMD EPYC), summing to 29 s.", "BoltzTraP2, band interpolation and Boltzmann transport, 3 runs (6 atoms): from 5 s (5 bands, 417 irreducible k-points) to 6 s (5 bands, 189 irreducible k-points) on 4 vCPUs (AMD EPYC), summing to 17 s.", "Together these used 10 vCPU-minutes."]}}